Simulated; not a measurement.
{"formula": "FeGaTeO6", "space_group": "P-31c", "property": "electronic permittivity and Born charges", "method": {"name": "HSE06 perturbation theory, with the ions held, on the structure from r²SCAN+U (U = 2.5 eV on Fe), in its magnetic order", "program": "dft", "known_error": "In our tests of HSE06 on 15 magnetic insulators, beside four in which it gave no value or didn't finish, the electronic permittivity was typically 6% from the measured one, and no crystal's mean error was much over 10%, except in two compounds of Eu, whose values were 20 and 51% too high."}, "notes": ["The indices and the reflectance, at normal incidence, hold well below the gap and above the vibrations, and the polarisability is by Clausius and Mossotti's relation. A single permittivity is a mean over directions, and the single index and the reflectance follow from the mean electronic permittivity. The principal indices are listed lowest first, and the birefringence is their spread.", "Tensors have x along a and y in the plane of a and b, and a Born tensor is that of the atom at its site's listed position, with a row for each direction of the field.", "The structure's stability wasn't tested in HSE06.", "The values leave out spin–orbit coupling.", "The remaining notes are on the crystal's structure and ground state.", "In our tests on oxides, the gap in r²SCAN with a U missed measured ones by 0.5 eV on average, and was about as often too wide as too narrow.", "r²SCAN+U can choose the wrong magnetic order, or give one to a crystal that really has none."], "values": {"electronic_permittivity": 4.52, "refractive_index": 2.12, "principal_refractive_indices": [2.097, 2.138, 2.138], "birefringence": 0.041, "reflectance_below_the_gap": 0.13, "electronic_polarisability_Å3_per_formula_unit": 12.3, "electronic_permittivity_tensor": [[4.57, 0, 0], [0, 4.57, 0], [0, 0, 4.4]], "born_charges_e": [{"site": "Fe", "mean": 4.31, "tensor": [[4.17, -0.42, 0], [0.42, 4.17, 0], [0, 0, 4.58]]}, {"site": "Ga", "mean": 3.36, "tensor": [[3.68, 0, 0], [0, 3.68, 0], [0, 0, 2.74]]}, {"site": "Te", "mean": 5.54, "tensor": [[5.74, 0, 0], [0, 5.74, 0], [0, 0, 5.13]]}, {"site": "O", "mean": -2.2, "tensor": [[-2.06, 0.03, 0.35], [0, -2.47, -0.82], [0.34, -0.94, -2.08]]}]}, "structure": {"cell": {"a": 5.005, "c": 8.782}, "sites": [["Fe", "2b", 0, 0, 0], ["Ga", "2c", "1/3", "2/3", 0.25], ["Te", "2d", "2/3", "1/3", 0.25], ["O", "12i", 0.0073, 0.3476, 0.6303]], "relaxed_in": "r²SCAN+U (U = 2.5 eV on Fe)", "starting_structure": "a calculated one from the Alexandria database"}, "ground_state": {"method": "r²SCAN+U", "program": "dft", "energy_above_hull_meV_per_atom": 71, "magnetic_order": "antiferromagnetic"}, "run_times": {"this_property": ["HSE06 single point (18 atoms, 32 k-points, spin-polarised): 27 s on 16 vCPUs (AMD EPYC).", "HSE06 DFPT permittivity and Born charges with their ground state (18 atoms, 32 k-points, further k-points of its own for the field's response, spin-polarised): 4.6 min on 32 vCPUs (AMD EPYC).", "Together these used 2.6 vCPU-hours."]}}